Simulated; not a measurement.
{"material": "amorphous SiO₂/largely crystalline HfO₂ with an oxide layer of B, at 10.9×10¹⁴ cations/cm²", "family": "thinner and thicker dipole layers between amorphous silica and largely crystalline hafnia", "design": {"dopant": "B", "codopant": null, "share": 50, "cations": 12}, "added_cations_1e14_per_cm2": {"B": 10.88}, "method": "Learned potentials made this structure. NEP89 quenched the two films, and PET-MAD relaxed them, and then, with every mass set to 25 u, melted the middle of the stack at 5000 K, held it at 3200 K for 4.5 ps, cooled it to 1400 K in 9 ps and then to 100 K, and relaxed it. r²SCAN at 500 eV (PAW, Γ point, dipole correction) then relaxed it for up to 12 steps, towards 0.12 eV/Å. Atoms tagged 0 stayed where the potentials put them, and those tagged 2 moved as one body. The undoped stacks' and crystalline oxides' values were calculated beforehand in the DFT code, with the same PAW files. A threshold shift is the vacuum step of a blank, which is the same stack with a layer of HfO₂, less this stack's. The blank's layer has as many cations as this one. What HSE06 adds to the blank is taken from a blank with eight. No cell was tested for whether bonds still join the silica to the hafnia.", "check_against_measurements": "At this dose the method failed its check. With La, Al and Y, mean shifts from the blank were 0.37 V off, where predicting no shift gives 0.29, though the three came out in the measured order. From the stack with no layer, which wasn't the check's zero, they were 0.20 V off. The measured values were interpolated or scaled from other doses, and the other elements and quantities are unchecked at this one. No measured shift was compared for B.", "limits": "There is no silicon channel, gate metal or fixed charge, and the layer was put at the interface by hand. The potentials have no explicit long-range electrostatics. PET-MAD's energies favour large dipoles more than r²SCAN's do, so it probably exaggerates differences between layers. The slab's free faces can set its gap. The melt's height is fixed by an assumed volume for each oxide, which the added thickness mostly repeats.", "note": "This is one small glass. Its step scatters from glass to glass by 0.6 to 1.2 V, depending on the layer, so only the mean of many is a prediction. A state's shares are as the DFT code divides it among the atoms, and another division would give other shares.", "zero_of_the_shifts": "The blank only adds HfO₂ to HfO₂, which should shift nothing, yet its vacuum step lies 0.41 ± 0.05 V from that of the stack with no layer, for an unknown cause. So the zero of these shifts is unsure by about that much, and those from the blank were mostly more negative than the measured ones. This layer's mean shift is negative from the blank and positive from the stack with no layer, so the calculation doesn't show which way it moves a threshold.", "threshold_shift_of_all_cells_V": {"mean": -0.184, "standard_error": 0.105, "cells": 127, "mean_from_the_stack_with_no_layer": 0.22}, "r2SCAN": {"vacuum_step_hafnia_less_silica_eV": 0.848, "slab_gap_eV": 3.417, "highest_filled_state_shares": {"O": 0.95, "Si": 0.0, "Hf": 0.05, "B": 0.0}, "lowest_empty_state_shares": {"O": 0.69, "Si": 0.29, "Hf": 0.0, "B": 0.01}, "threshold_shift_V": -3.127, "largest_force_left_eV_per_angstrom": 0.415, "dopants": {"B": {"effective_coordination_number": 2.88, "oxygen_bond_angstrom": 1.36, "share_of_its_oxygens_on_Si": 0.27, "share_of_its_oxygens_on_Hf": 0.38}}, "Si_O_Si_bridges": 44, "oxygens_on_one_Si": 8, "O_O_bonds": 0}, "structure_from_the_learned_potentials": {"cell_angstrom": [10.5, 10.5, 30.0], "elements": "O O O Si O O Si O O Si Si Si O O Si Si O Si O Si O Si Si Si O O Si O Si O O O Si Si O O Si O O Si O O Si O O O O O O O O O O Si O Si Si O O Si O O O O O O O O Si O O O O Hf Hf O O O O O O O O Hf Hf O O Hf O O O Hf O O O O Hf Hf O O O O Hf O Hf O O O Hf O Hf Hf O O O O O Hf Hf Hf O O O Hf Hf O O Hf O Hf O O O Hf O Hf O O O O Hf O Hf O B O B O B O O O O O B O O O O O B O O B B O B B B O O O B B", "tags": "011011110011110001000010000011011101011110111101000011001110011110001010212112212221211212111111112222111222212212111221122122111222221121122211111111111111111111111111111111", "positions_angstrom": [[9.99, 1.163, 5.494], [6.64, 1.021, 11.157], [2.482, 9.42, 13.734], [6.334, 0.602, 7.283], [10.22, 8.207, 9.424], [8.049, 5.585, 13.082], [10.054, 4.063, 10.656], [0.423, 9.259, 11.535], [8.33, 4.993, 7.986], [7.31, 4.896, 9.25], [10.397, 1.59, 9.313], [4.133, 8.388, 9.896], [8.29, 9.521, 10.746], [0.393, 2.726, 10.322], [10.016, 8.405, 7.874], [2.273, 7.023, 7.104], [2.165, 5.665, 6.206], [7.666, 6.557, 11.83], [5.89, 4.426, 8.57], [10.462, 2.546, 6.283], [2.137, 4.033, 8.275], [7.879, 7.685, 6.06], [3.899, 4.076, 11.826], [8.198, 4.75, 6.369], [9.816, 9.944, 7.373], [5.176, 10.099, 6.731], [4.969, 8.501, 6.953], [7.59, 0.715, 6.265], [5.544, 1.636, 12.139], [7.026, 6.035, 10.389], [8.616, 7.689, 7.498], [4.786, 2.817, 11.317], [3.012, 2.848, 14.535], [9.606, 8.592, 10.854], [2.608, 6.528, 8.629], [8.476, 4.062, 10.197], [9.007, 10.452, 6.048], [2.361, 3.758, 15.649], [3.021, 4.693, 10.656], [7.652, 0.344, 10.089], [2.283, 0.52, 11.644], [3.49, 7.952, 6.509], [5.028, 7.879, 11.998], [9.089, 7.26, 11.554], [8.876, 1.308, 9.738], [4.487, 0.642, 12.909], [8.546, 9.016, 5.297], [3.037, 3.6, 13.108], [6.987, 0.029, 8.648], [0.841, 7.789, 7.153], [8.214, 6.169, 5.526], [1.482, 3.083, 5.922], [4.259, 7.03, 10.807], [2.886, 0.354, 13.129], [6.249, 7.796, 6.216], [5.566, 3.624, 7.171], [2.057, 5.162, 9.435], [6.533, 7.547, 12.413], [0.875, 0.325, 9.441], [2.477, 4.132, 6.69], [10.492, 2.224, 7.865], [6.224, 2.276, 13.504], [4.965, 9.246, 11.06], [2.646, 9.039, 9.853], [4.945, 5.15, 12.566], [5.664, 2.043, 7.484], [4.088, 3.887, 6.543], [4.992, 8.235, 8.542], [1.573, 9.996, 10.622], [6.736, 4.058, 6.122], [0.523, 5.253, 10.029], [9.41, 3.754, 5.939], [3.455, 0.468, 22.69], [5.045, 1.9, 17.504], [2.042, 5.725, 23.174], [4.492, 3.582, 18.502], [4.799, 9.723, 19.976], [8.663, 2.227, 24.654], [8.665, 9.222, 24.655], [2.068, 5.773, 21.092], [0.927, 0.476, 22.889], [6.178, 3.977, 22.89], [0.606, 9.226, 24.701], [5.381, 5.685, 18.441], [9.959, 0.475, 24.281], [6.425, 1.045, 18.536], [0.43, 5.716, 17.584], [2.043, 9.225, 23.175], [6.002, 6.962, 17.018], [8.664, 5.727, 24.657], [2.035, 9.54, 17.534], [8.209, 3.96, 20.555], [7.436, 2.186, 21.029], [6.162, 0.893, 15.509], [7.599, 5.736, 21.127], [9.449, 2.038, 13.498], [3.273, 7.393, 20.424], [1.276, 3.987, 17.252], [8.707, 7.47, 22.697], [3.413, 9.223, 24.648], [8.707, 0.471, 22.698], [0.605, 2.226, 24.702], [0.73, 8.027, 17.517], [1.694, 7.402, 19.196], [0.594, 5.713, 19.693], [6.179, 0.478, 22.889], [3.454, 3.972, 22.691], [0.926, 3.975, 22.886], [4.707, 7.475, 24.276], [10.026, 4.102, 20.086], [7.295, 9.226, 23.182], [2.042, 2.226, 23.174], [6.308, 7.174, 19.524], [5.853, 2.226, 24.703], [4.442, 5.519, 20.302], [0.215, 2.37, 17.006], [7.366, 9.41, 21.098], [4.706, 0.474, 24.275], [9.959, 3.975, 24.28], [6.324, 0.56, 20.446], [2.194, 2.197, 21.029], [0.928, 7.475, 22.888], [6.18, 7.477, 22.891], [3.532, 3.696, 20.402], [4.707, 3.975, 24.275], [5.854, 5.725, 24.703], [4.718, 1.885, 20.637], [5.642, 8.592, 18.005], [4.073, 7.389, 18.55], [7.294, 2.226, 23.181], [3.412, 2.224, 24.645], [3.414, 5.727, 24.646], [0.607, 5.724, 24.701], [9.959, 7.474, 24.28], [9.602, 9.106, 17.147], [8.001, 7.628, 20.406], [3.456, 7.471, 22.69], [7.688, 8.956, 18.558], [9.666, 7.145, 19.5], [8.704, 3.974, 22.698], [7.294, 5.726, 23.183], [5.853, 9.228, 24.702], [3.176, 0.483, 20.534], [8.666, 3.143, 17.744], [9.208, 5.511, 13.848], [4.119, 7.806, 13.323], [3.126, 10.31, 17.642], [7.331, 9.598, 16.391], [9.66, 3.395, 13.41], [4.477, 2.373, 15.209], [3.138, 1.006, 18.412], [10.097, 4.035, 12.28], [2.361, 9.207, 21.035], [4.381, 10.087, 17.097], [8.303, 9.218, 17.38], [10.07, 6.531, 14.032], [1.837, 7.135, 13.518], [4.782, 5.27, 15.094], [9.43, 4.257, 14.457], [2.039, 4.158, 19.03], [9.389, 2.424, 16.831], [2.301, 1.426, 14.202], [1.014, 7.496, 15.664], [0.791, 7.04, 14.429], [7.376, 3.611, 17.705], [6.437, 3.272, 16.825], [7.268, 0.043, 15.408], [8.839, 1.364, 14.517], [5.658, 1.861, 14.67], [8.756, 1.787, 15.812], [8.13, 0.191, 14.337], [7.123, 4.473, 18.779], [4.892, 5.281, 13.881], [2.797, 8.104, 13.55]]}, "structure_after_r2SCAN": {"cell_angstrom": [10.5, 10.5, 30.0], "elements": "O O O Si O O Si O O Si Si Si O O Si Si O Si O Si O Si Si Si O O Si O Si O O O Si Si O O Si O O Si O O Si O O O O O O O O O O Si O Si Si O O Si O O O O O O O O Si O O O O Hf Hf O O O O O O O O Hf Hf O O Hf O O O Hf O O O O Hf Hf O O O O Hf O Hf O O O Hf O Hf Hf O O O O O Hf Hf Hf O O O Hf Hf O O Hf O Hf O O O Hf O Hf O O O O Hf O Hf O B O B O B O O O O O B O O O O O B O O B B O B B B O O O B B", "tags": "011011110011110001000010000011011101011110111101000011001110011110001010212112212221211212111111112222111222212212111221122122111222221121122211111111111111111111111111111111", "positions_angstrom": [[9.99, 1.163, 5.494], [6.646, 1.093, 11.168], [2.493, 9.564, 13.778], [6.334, 0.602, 7.283], [10.248, 8.256, 9.415], [8.045, 5.716, 13.046], [10.05, 4.121, 10.696], [0.446, 9.277, 11.542], [8.33, 4.993, 7.986], [7.31, 4.896, 9.25], [10.366, 1.644, 9.334], [4.122, 8.459, 9.883], [8.339, 9.614, 10.752], [0.363, 2.769, 10.35], [10.016, 8.405, 7.874], [2.273, 7.023, 7.104], [2.165, 5.665, 6.206], [7.64, 6.627, 11.765], [5.89, 4.426, 8.57], [10.462, 2.546, 6.283], [2.137, 4.033, 8.275], [7.879, 7.685, 6.06], [3.935, 4.156, 11.814], [8.198, 4.75, 6.369], [9.816, 9.944, 7.373], [5.176, 10.099, 6.731], [4.969, 8.501, 6.953], [7.59, 0.715, 6.265], [5.544, 1.706, 12.163], [6.996, 6.066, 10.342], [8.616, 7.689, 7.498], [4.745, 2.843, 11.313], [2.983, 3.037, 14.537], [9.627, 8.646, 10.841], [2.608, 6.528, 8.629], [8.475, 4.114, 10.223], [9.007, 10.452, 6.048], [2.303, 3.893, 15.671], [3.05, 4.744, 10.633], [7.639, 0.403, 10.091], [2.289, 0.578, 11.64], [3.49, 7.952, 6.509], [5.026, 8.009, 11.981], [9.066, 7.287, 11.433], [8.822, 1.403, 9.689], [4.496, 0.695, 12.901], [8.546, 9.016, 5.297], [3.067, 3.826, 13.128], [6.987, 0.029, 8.648], [0.841, 7.789, 7.153], [8.214, 6.169, 5.526], [1.482, 3.083, 5.922], [4.216, 7.134, 10.834], [2.892, 0.48, 13.138], [6.249, 7.796, 6.216], [5.566, 3.624, 7.171], [2.059, 5.17, 9.433], [6.54, 7.658, 12.333], [0.821, 0.369, 9.479], [2.477, 4.132, 6.69], [10.492, 2.224, 7.865], [6.191, 2.4, 13.509], [4.98, 9.346, 10.994], [2.643, 9.122, 9.811], [5.087, 5.19, 12.427], [5.664, 2.043, 7.484], [4.088, 3.887, 6.543], [4.992, 8.235, 8.542], [1.574, 10.051, 10.634], [6.736, 4.058, 6.122], [0.53, 5.277, 10.02], [9.41, 3.754, 5.939], [2.912, 0.984, 22.815], [4.71, 2.348, 17.634], [1.499, 6.24, 23.3], [4.056, 4.09, 18.548], [4.314, 10.264, 20.099], [8.12, 2.742, 24.78], [8.122, 9.738, 24.781], [1.513, 6.329, 21.204], [0.384, 0.991, 23.015], [5.635, 4.492, 23.015], [0.062, 9.742, 24.827], [4.942, 6.176, 18.685], [9.416, 0.99, 24.407], [6.032, 1.442, 18.694], [0.338, 6.113, 17.56], [1.5, 9.74, 23.301], [5.494, 7.426, 17.211], [8.121, 6.242, 24.782], [1.743, 10.058, 17.447], [7.796, 4.478, 20.706], [6.931, 2.738, 21.146], [6.109, 1.115, 15.559], [6.97, 6.183, 21.265], [9.487, 2.282, 13.717], [2.717, 7.907, 20.546], [1.282, 4.415, 17.323], [8.163, 7.985, 22.823], [2.87, 9.738, 24.773], [8.164, 0.986, 22.824], [0.061, 2.742, 24.828], [0.652, 8.406, 17.407], [1.106, 7.944, 19.305], [0.149, 6.086, 19.724], [5.636, 0.993, 23.015], [2.91, 4.488, 22.817], [0.382, 4.49, 23.012], [4.163, 7.99, 24.402], [9.642, 4.509, 20.334], [6.752, 9.742, 23.308], [1.498, 2.742, 23.3], [5.745, 7.73, 19.75], [5.309, 2.741, 24.828], [3.908, 6.015, 20.451], [-0.039, 3.029, 17.192], [6.859, 9.901, 21.213], [4.163, 0.99, 24.401], [9.416, 4.49, 24.406], [5.872, 1.07, 20.63], [1.722, 2.691, 21.15], [0.385, 7.99, 23.014], [5.636, 7.992, 23.017], [3.098, 4.148, 20.594], [4.163, 4.49, 24.401], [5.31, 6.24, 24.829], [4.245, 2.398, 20.753], [5.236, 9.073, 18.2], [3.547, 7.921, 18.675], [6.75, 2.742, 23.307], [2.868, 2.739, 24.771], [2.87, 6.242, 24.772], [0.063, 6.24, 24.827], [9.415, 7.99, 24.406], [9.34, 9.143, 17.292], [7.51, 8.054, 20.615], [2.912, 7.986, 22.816], [7.384, 9.228, 18.705], [9.049, 7.22, 19.784], [8.161, 4.489, 22.824], [6.751, 6.241, 23.309], [5.31, 9.743, 24.828], [2.689, 0.976, 20.651], [8.34, 3.643, 17.936], [9.216, 5.76, 13.808], [4.154, 7.989, 13.319], [2.792, 10.857, 17.688], [7.135, 9.82, 16.527], [9.697, 3.618, 13.51], [4.445, 2.604, 15.198], [2.718, 1.52, 18.479], [10.112, 4.137, 12.306], [1.842, 9.724, 21.142], [4.077, 10.656, 17.2], [8.041, 9.364, 17.536], [10.045, 6.816, 13.887], [1.873, 7.283, 13.469], [5.224, 5.463, 14.943], [9.497, 4.568, 14.48], [1.642, 4.561, 19.222], [9.125, 3.004, 17.022], [2.306, 1.612, 14.137], [0.948, 7.811, 15.542], [0.768, 7.297, 14.329], [7.023, 4.049, 17.856], [6.146, 3.586, 16.962], [7.216, 0.287, 15.581], [8.822, 1.727, 14.784], [5.63, 2.06, 14.719], [8.57, 2.348, 15.969], [8.249, 0.474, 14.684], [6.691, 4.937, 18.882], [5.203, 5.358, 13.736], [2.822, 8.257, 13.549]]}, "run_times": ["melt and quench of 2 cells with the learned potential PET-MAD, 64 runs (174 atoms): 2,327 to 4,877 s each on 4 vCPUs (AMD EPYC, Intel Xeon).", "r²SCAN relaxation, 128 runs (174 atoms): 106 to 581 s each on 16 vCPUs (AMD EPYC, Intel Xeon).", "HSE06 single point, 4 runs (174 atoms): 406 to 969 s each on 16 vCPUs (AMD EPYC, Intel Xeon)."]}